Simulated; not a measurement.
{"formula": "Sr2PbSe3", "space_group": "Immm", "property": "refractive index and optical absorption", "method": {"name": "r²SCAN+rVV10 by independent particles, moved to HSE06's gap, without excitons, local fields, phonons or spin–orbit coupling", "program": "dft", "known_error": "In our tests on 54 crystals with direct gaps over 1.2 eV, it missed the refractive index measured below the gap by 3% on average, while Abbe numbers were about a quarter too high, and absorption near the edge was often only half the measured."}, "notes": ["If p, d or f levels of Pb form a band edge, spin–orbit coupling mixes them, which can shrink the spread between polarisations.", "The onsets share the error of HSE06's gap. In our tests on 56 compounds of Tl, Pb or Bi, HSE06 without spin–orbit coupling missed the measured gap by 0.5 eV on average, and was usually too wide.", "Coordinates of k are in the reciprocal axes of the conventional cell.", "The remaining notes are on the crystal's structure and ground state.", "The gap in r²SCAN+rVV10 is typically 20 to 30% too narrow, by our tests.", "With spin–orbit coupling a gap in r²SCAN+rVV10 is usually too narrow, so it needn't be nearer the real one than the gap without."], "caution": "Some of these results are doubtful; see the notes after them.", "values": {"refractive_index_at_long_wavelengths": 2.63, "electronic_permittivity": 6.93, "refractive_index_at_589_nm": 2.97, "refractive_index_at_589_nm_by_polarisation": {"along a": 2.77, "along b": 3.36, "along c": 2.75}, "birefringence_at_long_wavelengths": 0.244, "birefringence_at_589_nm": 0.608, "abbe_number": null, "onset_of_direct_absorption_at_1_per_μm_eV": 2.62, "onset_above_band_gap_eV": 0.05, "onset_of_direct_absorption_at_10_per_μm_eV": 2.66, "direct_absorption_at_589_nm_per_μm": 0, "efficiency_of_an_ideal_solar_cell_0.5_μm_thick_by_direct_absorption_percent": 10.1}, "structure": {"cell": {"a": 4.393, "b": 6.203, "c": 13.21}, "sites": [["Sr", "4i", 0, 0, 0.3344], ["Pb", "2a", 0, 0, 0], ["Se", "2d", 0.5, 0, 0.5], ["Se", "4j", 0.5, 0, 0.1669]], "relaxed_in": "r²SCAN+rVV10", "starting_structure": "a calculated one from the Alexandria database"}, "ground_state": {"method": "r²SCAN+rVV10", "program": "dft", "energy_above_hull_meV_per_atom": 8, "magnetic_order": "none"}, "notes_on_the_results": {"notes": ["Every transition is moved up by 0.26 eV, which makes the least direct gap 2.62 eV, as in HSE06. The band gap in HSE06 is 2.56 eV, and without phonons nothing is absorbed between the two.", "The transition across r²SCAN+rVV10's least direct gap, at the zone-boundary point k = (0.5, 0.5, 0), is allowed: its Kane energy 2|p|²/m is 7.74 eV, as a mean over polarisations (0.26 along a, 23 along b and 0.00 along c).", "Some polarisation reaches 1 per μm at 2.62 eV, and at 3.42 eV all of them do, a spread of 0.81 eV. By axis, it is first reached at 3.42 eV along a, 2.62 eV along b and 2.80 eV along c.", "Up to 10 eV, the mean ε₂, smoothed by 0.1 eV, has peaks of 7.5 at 2.9 eV and 16 at 4.8 eV.", "The mean index rises by 0.5789 from 656 to 486 nm, for an Abbe number of 3.4, which doesn't count, since the crystal absorbs at or near those wavelengths.", "Sunlight (AM1.5G) offers 5.5 mA/cm² above the band gap of 2.56 eV, of which a film 500 nm thick on a mirror, with no reflection at its front, absorbs 4.8 by direct transitions. With only the radiative loss of a perfect absorber with that gap, a film's efficiency would be 10.1%.", "Spin–orbit coupling, which is left out, narrows the least direct gap by 0.52 eV, and may move the onsets by as much. The absorption at 589 nm could then be much stronger. A solar cell's efficiency could be far from this one."]}, "run_times": {"this_property": ["HSE06 single point with band energies (6 atoms, 48 k-points, bands at 4 k-points): 11 s on 16 vCPUs (AMD EPYC).", "r²SCAN+rVV10 single point with independent-particle optics (6 atoms, 120 k-points, 60-point k-mesh for the optics, 84 bands, k·p interpolation between the k-points): 60 s on 4 vCPUs (Intel Xeon).", "r²SCAN+rVV10 single point with independent-particle optics (6 atoms, 120 k-points, 1 k-point for the optics, 22 empty bands): 28 s on 4 vCPUs (Intel Xeon).", "Together these used 8.8 vCPU-minutes."]}}